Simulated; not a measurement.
{"formula": "K3YF6", "space_group": "P2_1/c", "property": "the electronic and static permittivities, Born charges and optical vibrations at Γ", "method": {"name": "the dielectric response, starting from the crystal as relaxed in BLYP", "program": "our DFT code", "run_in": "BLYP", "as_run": ["Our DFT code calculated the response to a field and the vibrations at Γ by perturbation theory in BLYP, for the relaxed crystal."], "by_quantity": ["birefringence: BLYP, of the electrons alone, at long wavelengths; in size", "refractive index: BLYP, of the electrons alone, at long wavelengths"], "in_general": "Perturbation theory gives the electronic permittivity and, except in most magnets, the Born charges. Where it can't take the ground state's functional, another stands in. Harmonic vibrations give the ions' part. Against measurements, r²SCAN's electronic permittivity was typically 5% off (HSE06's 2%), at worst 31% high or 66% low, and the top frequency 3%. Across 120 crystals, r²SCAN's static permittivity was typically 4% off below 20, and 21% above. Our DFT code gives the electrons' response and force constants. A repeat uses VASP. Our own scripts take slopes where runs give only forces or Berry phases, impose symmetry and sum rules, find the modes, and apply Gonze and Lee's formulas."}, "notes": ["Our DFT code calculated the response to a field and the vibrations at Γ by perturbation theory in BLYP, for the relaxed crystal."], "caution": "Some of these results are doubtful; see the notes after them.", "structure": {"cell": {"a": 6.453, "b": 6.687, "c": 11.211, "beta": 124.31}, "sites": [["K", "2a", 0, 0, 0], ["K", "4e", 0.2251, 0.0484, 0.7407], ["Y", "2d", 0.5, 0, 0.5], ["F", "4e", 0.1749, 0.1767, 0.4533], ["F", "4e", 0.2534, 0.7337, 0.4227], ["F", "4e", 0.395, 0.0653, 0.2794]], "relaxed_in": "BLYP", "starting_structure": "a calculated one from the Materials Project"}, "values": {"electronic_permittivity": 1.95, "static_permittivity": null, "refractive_index": 1.395, "birefringence": 0.008, "lowest_optical_vibration_at_Γ_in_cm⁻¹": 31, "highest_vibration_at_Γ_without_the_longitudinal_shift_in_cm⁻¹": 436, "highest_vibration_at_Γ_with_the_longitudinal_shift_in_cm⁻¹": 440}, "notes_on_the_results": {"notes": ["Electronic permittivity ε∞, with the ions held: 1.94 along b, and from 1.93 to 1.96 in the plane of a and c, with a mean of 1.95. Well below the gap and above the vibrations, the mean gives a refractive index of 1.395, and the birefringence is 0.008.", "Born charges in e, as means over directions: K1 +1.19, K2 +1.15, Y +3.30, F1 −1.13 (principal values −1.62, −0.91 and −0.87), F2 −1.13 (principal values −1.65, −0.90 and −0.85), F3 −1.13 (principal values −1.59, −0.96 and −0.83).", "The static permittivity is too unsure to count as a result. It rests on a polar vibration so soft, at 31 cm⁻¹, that a small error in the forces would change it by more than a fifth. As calculated, the static permittivity would be 8.26 along b, and from 7.23 to 26.0 in the plane of a and c, with a mean of 13.8. The polar vibrations' mean frequency, weighted by what each adds and taken over inverse squares, is only roughly 39 cm⁻¹.", "Optical vibrations at Γ, without the longitudinal shift, run from 31 to 436 cm⁻¹, and number 57. The lowest one's kinetic energy is 63% F and 37% K, and the highest one's 100% F. With the field that a long polar wave brings, the highest frequency in any direction is 440 cm⁻¹, and that vibration's kinetic energy is 70% F and 27% Y."], "on_the_method": {"caveats": ["The static permittivity is too unsure to count as a result. It rests on a polar vibration so soft, at 31 cm⁻¹, that a small error in the forces would change it by more than a fifth."]}}, "run_times": {"this_calculation": ["Our DFT code, BLYP DFPT Γ-point phonons, permittivity and Born charges with their ground state (20 atoms, 24 k-points, further k-points of its own for the field's response): 42 s on 16 vCPUs (Intel Xeon)."]}}